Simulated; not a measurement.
{"formula": "Na2MnInSe4", "space_group": "P2/m", "property": "magnetic ground state among collinear orders", "method": {"name": "r²SCAN", "program": "dft", "known_error": "On metals of V to Ni other than oxides and halides in our tests, it told rightly whether a magnet has a net moment or is an antiferromagnet in 82 of 96, made strong magnets' net moments 14% too large on average, and gave moments to 13 of 22 that have no magnetic order. Its competing phases and elements may have used any of our builds. Put on one zero, their energies agreed within 0.13 meV per atom in nine of ten, but about one magnetic run in fifty ended in another state."}, "notes": ["The moments are spins alone, and a site's is that within a sphere whose radius is about 0.4 of its atom's shortest bond.", "A label such as Se1 counts that element's sites, in the structure's order.", "The polarisation is averaged over about 0.1 eV.", "Without a U, r²SCAN can turn an insulating sulfide or selenide with moments into a metal, as r²SCAN did GaV₄S₈ in our tests, though most such metals had no gap in HSE06 either.", "r²SCAN can give a metal moments that are too large, or that the real one lacks, and can choose the wrong order."], "caution": "Some of these results are doubtful; see the notes after them.", "structure": {"cell": {"a": 6.721, "b": 3.921, "c": 7.283, "beta": 107.84}, "sites": [["Na", "1a", 0, 0, 0], ["Na", "1e", 0.5, 0.5, 0], ["Mn", "1f", 0, 0.5, 0.5], ["In", "1g", 0.5, 0, 0.5], ["Se", "2m", 0.2292, 0, 0.713], ["Se", "2n", 0.2468, 0.5, 0.2842]], "relaxed_in": "r²SCAN", "starting_structure": "a calculated one from the Alexandria database"}, "values": {"magnetic_order": "ferromagnetic", "kind_of_order_is_decided_in_this_method": true, "net_moment_μB_per_formula_unit": 4.0, "magnetisation_T": 0.26, "site_moments_μB": {"Mn": 4.04, "Se1": -0.08, "Se2": -0.05}, "spin_polarisation_at_fermi_level_percent": 100, "whole_band_gap_of_the_insulating_spin_eV": 1.16, "list_of_orders": [{"order": "parallel spins", "energy_meV_per_magnetic_atom": 0}, {"order": "spins opposed in none of the Mn–Mn pairs at 3.92 Å, none at 6.72 Å and half at 7.28 Å", "energy_meV_per_magnetic_atom": 6.8}, {"order": "spins opposed in none of the Mn–Mn pairs at 3.92 Å, none at 6.72 Å and all at 7.28 Å", "energy_meV_per_magnetic_atom": 11.2}, {"order": "spins opposed in all of the Mn–Mn pairs at 3.92 Å, all at 6.72 Å and all at 7.28 Å", "energy_meV_per_magnetic_atom": 27}]}, "ground_state": {"method": "r²SCAN", "program": "dft", "energy_above_hull_meV_per_atom": 17}, "notes_on_the_results": {"notes": ["By their coarse meshes of k-points, the list's energies can be several meV off.", "This is the lowest state found from nine collinear starts. The list's distances and energies, per Mn, are from rougher runs with fewer k-points, on the structure relaxed from parallel spins. With the two compared states relaxed and with the full k-points, the best other state of short period (spins opposed in none of the pairs at 3.92 Å, none at 6.72 Å and all at 7.28 Å) lies 11.0 meV per Mn higher. An order that turns over less often, as with two layers up and two down, or unevenly, as with one spin in four, lies closer to parallel spins, at +6.3 meV per Mn with the full k-points, but isn't counted as the best other state. The list leaves out further states, from +34 up.", "It is a half-metal, with its gap in the minority spin."]}}